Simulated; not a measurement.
{"formula": "Y8C3N", "space_group": "R-3m", "property": "magnetic ground state among collinear orders", "method": {"name": "r²SCAN+rVV10", "program": "dft", "known_error": "On metals with no moment on V to Ni or in an f shell in our tests, it told rightly whether a magnet has a net moment or is an antiferromagnet in 4 of 7, gave moments to 7 of 18 that have no magnetic order, and made weak magnets' moments several times too large. Its competing phases and elements may have used one too. Put on one zero, their energies agreed within 0.13 meV per atom in nine of ten, but about one magnetic run in fifty ended in another state."}, "notes": ["The moments are spins alone, and a site's is that within a sphere whose radius is about 0.4 of its atom's shortest bond.", "A label such as Y1 counts that element's sites, in the structure's order."], "caution": "Some of these results are doubtful; see the notes after them.", "structure": {"cell": {"a": 7.146, "c": 18.181}, "sites": [["Y", "6c", 0, 0, 0.2415], ["Y", "18h", 0.166, 0.834, 0.5735], ["C", "9d", 0.5, 0, 0.5], ["N", "3b", 0, 0, 0.5]], "relaxed_in": "r²SCAN+rVV10", "starting_structure": "a calculated one from the Alexandria database"}, "values": {"magnetic_order": "ferromagnetic", "kind_of_order_is_decided_in_this_method": true, "net_moment_μB_per_formula_unit": 1.38, "magnetisation_T": 0.06, "site_moments_μB": {"Y1": 0.04, "Y2": 0.04}, "spin_polarisation_at_fermi_level_percent": -4, "list_of_orders": [{"order": "parallel spins", "energy_meV_per_magnetic_atom": 0}, {"order": "no moments", "energy_meV_per_magnetic_atom": 11.9}]}, "ground_state": {"method": "r²SCAN+rVV10", "program": "dft", "energy_above_hull_meV_per_atom": 12}, "notes_on_the_results": {"notes": ["By their coarse meshes of k-points, the list's energies can be several meV off.", "The polarisation is averaged over about 0.1 eV, and is negative since it favours the minority spin.", "The pairs that N bridges at over 140° are Y–N–Y at 4.90 Å (180°). DFT often gives a metal weak moments that the real one lacks, so this one's may not be real.", "This is the lowest state found from seven collinear starts. The list's distances and energies, per Y, are from rougher runs with fewer k-points, on the structure relaxed from parallel spins. With the two compared states relaxed and with the full k-points, the best other state lies 10.5 meV per Y higher. Most of the moment lies outside the spheres of the atoms that count as magnetic, so these energies aren't couplings between those atoms' spins."]}}